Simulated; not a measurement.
{"formula": "Fr3Mn2I8", "space_group": "R-3m", "property": "magnetocrystalline anisotropy and orbital moments", "method": {"name": "r²SCAN with spin–orbit coupling, by second variation with a local stand-in for r²SCAN's exchange–correlation kernel in the spins' response", "program": "dft", "known_error": "On 20 ferromagnetic metals in our tests, given their measured structures and orders, it had the measured easy direction for 15 and the anisotropy constant within a factor of two for 10, but another order can reverse its sign."}, "notes": ["These values belong to the calculated collinear order, which may well not be the real one, and another order would have others.", "The finest k-mesh has 864 points, with 322 empty bands and a smearing of 0.1 eV.", "An element's sites are numbered as they come in the structure.", "The remaining notes are on the crystal's structure and ground state.", "Nearly all the compounds of Fr from which the hull is built are copies of like elements' compounds, so a missing competing phase is likelier than usual.", "r²SCAN+U+rVV10 can choose the wrong magnetic order, or give one to a crystal that really has none."], "caution": "The crystal's structure or ground state is in some doubt; see the notes after the results.", "values": {"anisotropy_constant_MJ_per_m3": null}, "structure": {"cell": {"a": 8.065, "c": 32.616}, "sites": [["Fr", "3a", 0, 0, 0], ["Fr", "6c", 0, 0, 0.2067], ["Mn", "6c", 0, 0, 0.4035], ["I", "6c", 0, 0, 0.3222], ["I", "18h", 0.1597, 0.8403, 0.1045]], "relaxed_in": "r²SCAN+U+rVV10 (U = 1.7 eV on Mn)", "starting_structure": "a guess, made by putting other elements into another crystal's structure, with its cell estimated from like compounds, by learned potentials and a fit to DFT's volumes"}, "ground_state": {"method": "r²SCAN+U+rVV10", "program": "dft", "energy_above_hull_meV_per_atom": 78, "magnetic_order": "ferromagnetic", "kind_of_order_is_decided_in_this_method": false}, "notes_on_the_results": {"notes": ["None of the figures below is given as a value, since it is an oxide or a halide that comes out as a metal, which is often false and then spoils the anisotropy.", "Spin–orbit coupling is added to the collinear state by second variation. In r²SCAN the spin moments within atomic spheres are Mn 4.26, I2 −0.03 μB. This calculation leaves out the U, so its moments and gap differ from the ground state's. The net spin moment gives μ₀M = 0.17 T.", "The easy axis comes out as c. Spins at right angles to it, along a, cost 13.14 meV per magnetic atom more, so K = 6.88 MJ/m³, to within about 0.52 from the k-points and their smearing.", "Orbital moments within atomic spheres, in second variation, with the spins along c and then along a, and positive where parallel to the atom's spin: Mn 0.046 and 0.053; I1 −0.015 and −0.012; I2 0.046 and 0.019 μB.", "The remaining notes are on the crystal's structure and ground state.", "The magnetic order is undecided, since the lowest states are too close to rank with confidence.", "The Mn ions lie on a symmetry axis and, by a rough count from the net moment, may have their d level partly filled. Uniform strains that split it led to no clearly lower state, but no run started from a Jahn–Teller distortion that alternates from ion to ion. So r²SCAN+U+rVV10 could have missed a gap that needs such a distortion, or an order of the orbitals or charges.", "The crystal comes out as a metal with its U, which suits insulators: a U favours moments, and an order of charges or orbitals that would open a gap can be missed.", "Spin–orbit coupling takes the ground state's density of states at the Fermi level from 0.54 to 0.41 per eV per atom."]}, "run_times": {"this_property": ["r²SCAN single point with force-theorem magnetic anisotropy, 2 runs (13 atoms, 108 k-points, spin-polarised): 3.2 min and 14 min (864-point k-mesh for the non-self-consistent bands) on 16 vCPUs (Intel Xeon).", "pymatgen, Ewald sums of magnetic dipoles: 1 s on 4 vCPUs (AMD EPYC).", "Together these used 4.5 vCPU-hours."]}}